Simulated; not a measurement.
{"formula": "TaMnIrPt", "space_group": "Pmmm", "property": "optical response and colour of a metal", "method": {"name": "r²SCAN", "program": "dft", "known_error": "In our tests on 21 metals, its reflectance near 633 nm missed the measured one by 4 percentage points in the median, but by 19 to 28 in copper, TiN and AuAl₂, and in an earlier test by 38 in VN."}, "notes": ["The spectrum is that of independent particles, without local fields or spin–orbit coupling. The free electrons' damping isn't calculated, but taken as 0.1 eV. The transitions between bands are smeared by 0.1 eV, and their lifetimes, which would smooth peaks and dips, are left out.", "A reflectance is a flat surface's at normal incidence, and the colour is that of its mirror reflection in daylight. They and ε are means over polarisations. The film is free-standing and has that mean ε, and the sunlight is AM1.5G. The sphere is far smaller than the wavelength, and a value for a range is a mean over photon energy.", "These are the figures of the magnetic order that is given, and can change much with that order. The plasma energy and colour can be far off if the moments are false.", "The lowest plasmon is taken as the first energy at which ε₁ rises through zero with an ε₂ under 2, or under 5 if that zero is sharp.", "The remaining notes are on the crystal's structure and ground state.", "r²SCAN can give a metal moments that are too large, or that the real one lacks, and can choose the wrong order."], "structure": {"cell": {"a": 3.879, "b": 3.816, "c": 4.036}, "sites": [["Ta", "1a", 0, 0, 0], ["Mn", "1d", 0.5, 0, 0.5], ["Ir", "1f", 0.5, 0.5, 0], ["Pt", "1g", 0, 0.5, 0.5]], "relaxed_in": "r²SCAN", "starting_structure": "a calculated one from the Alexandria database"}, "values": {"unscreened_plasma_energy_of_free_electrons_eV": 4.72, "least_unscreened_plasma_energy_over_polarisations_eV": 4.37, "polarisation_of_plasmon_and_onset": "along b", "lowest_plasmon_eV": null, "interband_onset_eV": null, "reflectance_percent": {"450 nm": 60, "550 nm": 56, "633 nm": 53, "650 nm": 53}, "permittivity_at_633_nm": {"ε1": 15, "ε2": 26}, "interband_ε2": {"0.5 eV": 32, "0.75 eV": 23, "1 eV": 20, "1.25 eV": 21, "1.5 eV": 23, "2 eV": 25, "3 eV": 25, "5 eV": 11}, "colour_CIELAB": {"L*": 79, "a*": -2, "b*": -3, "C*": 4}, "sunlight_absorbed_by_an_opaque_piece_percent": 44, "daylight_through_a_10_nm_film_percent": 14, "width_of_hyperbolic_range_eV": 0.0, "absorption_of_a_small_sphere_in_water_um2_per_um3": {"400 to 700 nm": 7.8, "700 to 1350 nm": 4.3}, "mean_interband_ε2_from_800_to_2500_nm": 23}, "ground_state": {"method": "r²SCAN", "program": "dft", "energy_above_hull_meV_per_atom": 91, "magnetic_order": "ferromagnetic"}, "notes_on_the_results": {"notes": ["The free electrons' plasma energy is 4.72 eV (4.7 along a, 5.1 along b and 4.4 along c). The plasmon is given for light polarised along b, where the crystal conducts best. That polarisation's ε₁ first rises through zero at 1.03 eV, but with an ε₂ of 16 that is too damped to count as a plasmon. That polarisation has no plasmon up to 24 eV.", "Up to 8 eV, the mean ε₂ of the transitions between bands has a local peak of 34 at 2.5 eV. For light polarised along b, the ε₂ of the transitions between bands is already over 1 at 0.3 eV, the lowest energy that is looked at, so no onset is given.", "At 633 nm, depending on the polarisation, it reflects 53% along a, 51% along b and 55% along c, a contrast of 5 points by the unrounded values.", "The absorption of a small sphere of it in water has no strong, clear peak between 0.5 and 5 eV, but rises to 49 μm² per μm³ by 5 eV. The sphere's plasmon needs ε₁ near −3.5 and a small ε₂.", "From 2.66 eV to 3.44 eV, ε₁ is negative for one polarisation and positive for another, and that is the widest of several such stretches. But to count as hyperbolic it has to be larger in size than ε₂ in both, and no such range is 0.05 eV wide. Within that stretch it comes nearest at 3.08 eV, where ε is 0.43 + 30i along a, −4.3 + 20i along b and 3.8 + 22i along c."]}, "run_times": {"this_property": ["r²SCAN single point with independent-particle optics (4 atoms, 3,456 k-points, 74 bands, k·p interpolation between the k-points, spin-polarised): 74 s on 16 vCPUs (AMD EPYC)."]}}